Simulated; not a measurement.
{"material": "SrHf₀.₅Ge₀.₅O₃/SrSnO₃ on SrHf₀.₅Ge₀.₅O₃(001)", "family": "junctions of perovskite oxides", "design": {"substrate": "SrHf0.5Ge0.5O3", "face": "001", "first": "SrHf0.5Ge0.5O3", "second": "SrSnO3"}, "junction": "SrHf₀.₅Ge₀.₅O₃/SrSnO₃ on SrHf₀.₅Ge₀.₅O₃(001)", "structure": "perovskite", "substrate": "SrHf₀.₅Ge₀.₅O₃", "face": "(001)", "method": {"program": "dft", "version": "0.2.0 for most permittivities and relaxations of superlattices", "settings": "PAW at 520 eV. Each layer is relaxed in r²SCAN as a strained bulk crystal. Its band edges are those of a dielectric-dependent hybrid, which is PBE0 with its share of exact exchange set once to the inverse of the layer's electronic permittivity in r²SCAN. r²SCAN adds the shifts from a finer k-mesh and from spin–orbit coupling. The potentials at the atoms of an r²SCAN superlattice line up the two layers, whose middles are held while the interfaces relax, and the barriers are the mean of its two interfaces'."}, "check_against_measurements": {"summary": "The barrier for holes was compared with five measured junctions (Schafranek et al., 2011; Treske et al., 2015; Baniecki et al., 2017; Kim et al., 2019; Hoffmann et al., 2026), which are too few for a verdict. Two of the five are photoemission values that their authors think 0.3 and 0.4 eV too small, and two more junctions were left out since laboratories disagree. Its mean error was 0.58 eV in a value, more than the measured values' mean size of 0.34 eV, and 0.43 eV in a change between two junctions, which beats predicting no change (0.73 eV) only through one of the five. Two barriers calculated as 1.1 eV were measured as 0.16 and 0.30 eV, and one calculated as −0.54 eV as 0.15 eV. HSE06, which hadn't been chosen beforehand, did better on the same five, with 0.37 eV in a value and 0.16 eV in a change. The barrier for electrons did worse than predicting no change, with a mean error of 1.2 eV on six junctions, whose values were derived from valence offsets and gaps, or from tunnelling fits that their authors call underestimates (Kim et al., 2017 and 2019; Cho et al., 2021). Alloys and the gaps are unchecked.", "properties": {"barrier for holes": {"bar": "missed, with too few cases, an error in a change of 0.43 eV, against a bar of 0.35 and 0.73 for predicting no change, and an error in a value of 0.58 eV, against a bar of 0.17", "least_change_taken_as_resolved": "0.75 eV"}}, "failed": {"barrier for electrons": "an error in a change of 0.83 eV, against a bar of 0.13 and 0.27 for predicting no change"}}, "warnings": "An alloy is one small ordered cell, the interfaces are undoped, and the atoms don't vibrate. Whether a layer could be grown, or would relax its strain, separate or take another structure, is untested. Each bulk layer keeps a centre of inversion, so a ferroelectric is calculated unpolarised. The superlattice's free planes can polarise. In five junctions with a titanate, barring their moves in the plane changed the r²SCAN line-up by up to 0.05 eV. Relaxed in the DFT code's r²SCAN, eleven alloys' lattice constants lay from 0.1% below to 0.8% above the interpolated ones, so an alloy's strains can be out by that much. Two B cations in equal amounts are in rock-salt order, whose gap may be far from a random alloy's. The layers share an AO plane at one interface and a BO₂ plane at the other, and the barriers are the mean of the two. Those planes leave no charge even where the cations' valences differ, so any electron gas is left out.", "definitions": "The barrier for electrons is the second layer's conduction edge less the first's, and that for holes is the first's valence edge less the second's. Of the four methods, the last is the result, and the only one that the check against measurements speaks of. The substrate only sets the lattice in the plane. Strain is positive under tension, against a lattice that in an alloy is interpolated linearly between calculated ones.", "barriers_from_the_first_layer_into_the_second_eV": {"r²SCAN": {"electrons": -2.689, "holes": 0.272}, "HSE06": {"electrons": -2.944, "holes": 0.316}, "dielectric-dependent hybrid": {"electrons": -2.957, "holes": 0.358}, "that hybrid with spin–orbit coupling": {"electrons": -2.941, "holes": 0.358}}, "calculated_alignment": "staggered (type II)", "layers": [{"material": "SrHf₀.₅Ge₀.₅O₃", "is_an_ordered_model_of_an_alloy": true, "strains_along_the_cell_vectors_in_the_plane_percent": [0.0, 0.0], "principal_strains_in_the_plane_percent": [0.0, 0.0], "strain_along_the_growth_percent": -0.02, "mean_bonds_A": {"Hf–O": 2.059, "Ge–O": 1.897}, "mean_B_O_B_angles_degrees": {"in the plane": 172.6, "across the plane": 169.8}, "electronic_permittivity_r2scan": 4.01, "share_of_exact_exchange": 0.249, "orbitals_of_the_edges_r2scan": {"valence": {"O 2p": 0.998}, "conduction": {"O 2s": 0.176, "O 2p": 0.131, "Hf 6s": 0.018, "Hf 5d": 0.328, "Ge 4s": 0.344}}, "gap_eV": {"r²SCAN": 5.274, "HSE06": 6.427, "dielectric-dependent hybrid": 7.175, "that hybrid with spin–orbit coupling": 7.165}, "structure_before_relaxing_A": {"symbols": ["O", "O", "O", "O", "O", "O", "O", "O", "O", "O", "O", "O", "Hf", "Ge", "Ge", "Hf", "Sr", "Sr", "Sr", "Sr"], "cell": [[5.579, 0.0, 0.0], [0.0, 5.579, 0.0], [0.0, 0.0, 7.89]], "positions": [[1.255275, 1.534225, -0.197247], [4.044775, 1.255275, 0.197247], [1.534225, 4.323725, -0.197247], [4.323725, 4.044775, 0.197247], [0.278954, 0.0, 1.9725], [2.510546, 2.7895, 1.9725], [1.255275, 1.534225, 4.142247], [4.044775, 1.255275, 3.747753], [1.534225, 4.323725, 4.142247], [4.323725, 4.044775, 3.747753], [-0.278954, 0.0, 5.9175], [3.068454, 2.7895, 5.9175], [0.0, 0.0, 0.0], [2.7895, 2.7895, 0.0], [0.0, 0.0, 3.945], [2.7895, 2.7895, 3.945], [2.7895, 0.0, 1.9725], [0.0, 2.7895, 1.9725], [2.7895, 0.0, 5.9175], [0.0, 2.7895, 5.9175]]}, "structure_after_relaxing_A": {"symbols": ["O", "O", "O", "O", "O", "O", "O", "O", "O", "O", "O", "O", "Hf", "Ge", "Ge", "Hf", "Sr", "Sr", "Sr", "Sr"], "cell": [[5.579, 0.0, 0.0], [0.0, 5.579, 0.0], [-0.005944, 0.0, 7.888163]], "positions": [[1.446825, 1.451748, 7.760987], [4.124968, 1.45048, 0.127168], [1.448088, 4.12852, 7.760995], [4.126231, 4.127252, 0.127176], [0.174148, 5.1e-05, 2.053296], [2.61238, 2.789551, 1.890786], [1.332496, 1.33902, 4.07125], [4.239297, 1.337752, 3.816906], [1.333759, 4.241248, 4.071258], [4.24056, 4.23998, 3.816914], [5.398908, -5.1e-05, 5.834868], [2.960676, 2.789449, 5.997377], [0.0, 0.0, -0.0], [2.7895, 2.7895, 0.0], [-0.002972, 0.0, 3.944082], [2.786528, 2.7895, 3.944082], [2.792705, -0.00035, 1.970781], [-0.006177, 2.78915, 1.9733], [2.780351, 0.00035, 5.917382], [0.000233, 2.78985, 5.914863]]}}, {"material": "SrSnO₃", "is_an_ordered_model_of_an_alloy": false, "strains_along_the_cell_vectors_in_the_plane_percent": [-2.52, -2.52], "principal_strains_in_the_plane_percent": [-2.52, -2.52], "strain_along_the_growth_percent": 2.85, "mean_bonds_A": {"Sn–O": 2.043}, "mean_B_O_B_angles_degrees": {"in the plane": 154.1, "across the plane": 180.0}, "electronic_permittivity_r2scan": 3.93, "share_of_exact_exchange": 0.255, "orbitals_of_the_edges_r2scan": {"valence": {"O 2p": 0.986, "Sr 4p": 0.009}, "conduction": {"O 2s": 0.256, "O 2p": 0.146, "Sn 5s": 0.511, "Sr 4s": 0.007, "Sr 5s": 0.08}}, "gap_eV": {"r²SCAN": 2.857, "HSE06": 3.798, "dielectric-dependent hybrid": 4.576, "that hybrid with spin–orbit coupling": 4.581}, "structure_before_relaxing_A": {"symbols": ["O", "O", "O", "O", "O", "O", "O", "O", "O", "O", "O", "O", "Sn", "Sn", "Sn", "Sn", "Sr", "Sr", "Sr", "Sr"], "cell": [[5.579, 0.0, 0.0], [0.0, 5.579, 0.0], [0.0, 0.0, 8.21871]], "positions": [[1.255275, 1.534225, -0.205456], [4.044775, 1.255275, 0.205456], [1.534225, 4.323725, -0.205456], [4.323725, 4.044775, 0.205456], [0.278966, 0.0, 2.054677], [2.510534, 2.7895, 2.054677], [1.534225, 1.255275, 4.314811], [4.323725, 1.534225, 3.903899], [1.255275, 4.044775, 4.314811], [4.044775, 4.323725, 3.903899], [-0.278966, 0.0, 6.164032], [3.068466, 2.7895, 6.164032], [0.0, 0.0, 0.0], [2.7895, 2.7895, 0.0], [0.0, 0.0, 4.109355], [2.7895, 2.7895, 4.109355], [2.7895, 0.0, 2.054677], [0.0, 2.7895, 2.054677], [2.7895, 0.0, 6.164032], [0.0, 2.7895, 6.164032]]}, "structure_after_relaxing_A": {"symbols": ["O", "O", "O", "O", "O", "O", "O", "O", "O", "O", "O", "O", "Sn", "Sn", "Sn", "Sn", "Sr", "Sr", "Sr", "Sr"], "cell": [[5.579, 0.0, 0.0], [0.0, 5.579, 0.0], [0.0, -0.000368, 8.32472]], "positions": [[1.074422, 1.714714, 8.324714], [3.863922, 1.074418, 6e-06], [1.715078, 4.504214, 8.324714], [4.504578, 3.863918, 6e-06], [0.000153, -9.2e-05, 2.08118], [2.789347, 2.789408, 2.08118], [1.715078, 1.074234, 4.162366], [4.504578, 1.714898, 4.162354], [1.074422, 3.863734, 4.162366], [3.863922, 4.504398, 4.162354], [5.578847, -0.000276, 6.24354], [2.789653, 2.789224, 6.24354], [0.0, 0.0, 0.0], [2.7895, 2.7895, 0.0], [-0.0, -0.000184, 4.16236], [2.7895, 2.789316, 4.16236], [2.789642, -9.2e-05, 2.08118], [-0.000142, 2.789408, 2.08118], [2.789358, -0.000276, 6.24354], [0.000142, 2.789224, 6.24354]]}}], "superlattice": {"thicknesses_A": {"SrHf₀.₅Ge₀.₅O₃": 21.7, "SrSnO₃": 27.1}, "atoms_held": [1, 3, 6, 8, 11, 14, 17, 20, 23, 26, 29, 31, 34, 36, 39, 42, 45, 48, 51, 53, 56, 59, 63, 66, 70, 73, 76, 79, 82, 85, 89, 92, 95, 98, 102, 105, 108, 111, 115, 118], "structure_before_relaxing_A": {"symbols": ["O", "O", "O", "O", "O", "O", "O", "O", "O", "O", "O", "O", "O", "O", "O", "O", "O", "O", "O", "O", "O", "O", "O", "O", "O", "O", "O", "O", "O", "O", "O", "O", "O", "Hf", "Hf", "Hf", "Ge", "Ge", "Ge", "Ge", "Ge", "Hf", "Hf", "Hf", "Sr", "Sr", "Sr", "Sr", "Sr", "Sr", "Sr", "Sr", "Sr", "Sr", "Sr", "O", "O", "O", "O", "O", "O", "O", "O", "O", "O", "O", "O", "O", "O", "O", "O", "O", "O", "O", "O", "O", "O", "O", "O", "O", "O", "O", "O", "O", "O", "O", "O", "O", "O", "O", "O", "O", "O", "O", "Sn", "Sn", "Sn", "Sn", "Sn", "Sn", "Sn", "Sn", "Sn", "Sn", "Sn", "Sn", "Sn", "Sr", "Sr", "Sr", "Sr", "Sr", "Sr", "Sr", "Sr", "Sr", "Sr", "Sr", "Sr", "Sr"], "cell": [[5.579, 0.0, 0.0], [0.0, 5.579, 0.0], [-0.016346, -0.001196, 48.747788]], "positions": [[1.436423, 1.450552, 48.620612], [1.446825, 1.451748, 7.760987], [1.440881, 1.451748, 15.64915], [4.119024, 1.45048, 8.015331], [4.11308, 1.45048, 15.903494], [1.437686, 4.127324, 48.62062], [1.448088, 4.12852, 7.760995], [1.442144, 4.12852, 15.649158], [4.120287, 4.127252, 8.015339], [4.114343, 4.127252, 15.903502], [0.174148, 5.1e-05, 2.053296], [0.168204, 5.1e-05, 9.941459], [0.16226, 5.1e-05, 17.829622], [2.61238, 2.789551, 1.890786], [2.606436, 2.789551, 9.778949], [2.600492, 2.789551, 17.667112], [1.332496, 1.33902, 4.07125], [1.326552, 1.33902, 11.959413], [1.320608, 1.33902, 19.847576], [4.239297, 1.337752, 3.816906], [4.233353, 1.337752, 11.705069], [4.227409, 1.337752, 19.593232], [1.333759, 4.241248, 4.071258], [1.327815, 4.241248, 11.959421], [1.321871, 4.241248, 19.847584], [4.24056, 4.23998, 3.816914], [4.234616, 4.23998, 11.705077], [4.228672, 4.23998, 19.59324], [5.398908, -5.1e-05, 5.834868], [5.392964, -5.1e-05, 13.723031], [2.960676, 2.789449, 5.997377], [2.954732, 2.789449, 13.88554], [2.948788, 2.789449, 21.773703], [-0.0, -0.0, -0.0], [5.573056, -0.0, 7.888163], [5.567112, -0.0, 15.776326], [2.783556, 2.7895, 7.888163], [2.777612, 2.7895, 15.776326], [5.576028, -0.0, 3.944082], [5.570084, -0.0, 11.832245], [5.56414, -0.0, 19.720408], [2.786528, 2.7895, 3.944082], [2.780584, 2.7895, 11.832245], [2.77464, 2.7895, 19.720408], [2.792705, 5.57865, 1.970781], [2.786761, 5.57865, 9.858944], [2.780817, -0.00035, 17.747107], [5.572823, 2.78915, 1.9733], [5.566879, 2.78915, 9.861463], [5.560935, 2.78915, 17.749626], [2.780351, 0.00035, 5.917382], [2.774407, 0.00035, 13.805545], [0.000233, 2.78985, 5.914863], [5.573289, 2.78985, 13.803026], [5.567345, 2.78985, 21.691189], [1.058076, 1.71499, 23.773622], [1.058076, 1.714622, 32.098342], [1.058076, 1.714254, 40.423062], [3.847576, 1.074326, 23.773634], [3.847576, 1.073958, 32.098354], [3.847576, 1.07359, 40.423074], [3.863922, 1.074418, 6e-06], [1.698732, 4.50449, 23.773622], [1.698732, 4.504122, 32.098342], [1.698732, 4.503754, 40.423062], [4.488232, 3.863826, 23.773634], [4.488232, 3.863458, 32.098354], [4.488232, 3.86309, 40.423074], [4.504578, 3.863918, 6e-06], [5.562807, -0.000184, 25.854808], [5.562807, -0.000552, 34.179528], [5.562807, -0.00092, 42.504248], [2.773001, 2.789316, 25.854808], [2.773001, 2.788948, 34.179528], [2.773001, 2.78858, 42.504248], [1.698732, 1.074142, 27.935994], [1.698732, 1.073774, 36.260714], [1.698732, 1.073406, 44.585434], [4.488232, 1.714806, 27.935982], [4.488232, 1.714438, 36.260702], [4.488232, 1.71407, 44.585422], [1.058076, 3.863642, 27.935994], [1.058076, 3.863274, 36.260714], [1.058076, 3.862906, 44.585434], [3.847576, 4.504306, 27.935982], [3.847576, 4.503938, 36.260702], [3.847576, 4.50357, 44.585422], [5.562501, -0.0, 21.692448], [5.562501, -0.000368, 30.017168], [5.562501, -0.000736, 38.341888], [5.562501, -0.001104, 46.666608], [2.773307, 2.789132, 30.017168], [2.773307, 2.788764, 38.341888], [2.773307, 2.788396, 46.666608], [5.562654, -9.2e-05, 23.773628], [5.562654, -0.00046, 32.098348], [5.562654, -0.000828, 40.423068], [2.773154, 2.789408, 23.773628], [2.773154, 2.78904, 32.098348], [2.773154, 2.788672, 40.423068], [2.7895, 2.7895, 0.0], [5.562654, -0.000276, 27.935988], [5.562654, -0.000644, 36.260708], [5.562654, -0.001012, 44.585428], [2.773154, 2.789224, 27.935988], [2.773154, 2.788856, 36.260708], [2.773154, 2.788488, 44.585428], [2.773296, -0.000184, 25.854808], [2.773296, -0.000552, 34.179528], [2.773296, -0.00092, 42.504248], [5.562512, 2.789316, 25.854808], [5.562512, 2.788948, 34.179528], [5.562512, 2.78858, 42.504248], [2.773012, -0.0, 21.692448], [2.773012, -0.000368, 30.017168], [2.773012, -0.000736, 38.341888], [2.773012, -0.001104, 46.666608], [5.562796, 2.789132, 30.017168], [5.562796, 2.788764, 38.341888], [5.562796, 2.788396, 46.666608]]}, "structure_after_relaxing_A": {"symbols": ["O", "O", "O", "O", "O", "O", "O", "O", "O", "O", "O", "O", "O", "O", "O", "O", "O", "O", "O", "O", "O", "O", "O", "O", "O", "O", "O", "O", "O", "O", "O", "O", "O", "Hf", "Hf", "Hf", "Ge", "Ge", "Ge", "Ge", "Ge", "Hf", "Hf", "Hf", "Sr", "Sr", "Sr", "Sr", "Sr", "Sr", "Sr", "Sr", "Sr", "Sr", "Sr", "O", "O", "O", "O", "O", "O", "O", "O", "O", "O", "O", "O", "O", "O", "O", "O", "O", "O", "O", "O", "O", "O", "O", "O", "O", "O", "O", "O", "O", "O", "O", "O", "O", "O", "O", "O", "O", "O", "O", "Sn", "Sn", "Sn", "Sn", "Sn", "Sn", "Sn", "Sn", "Sn", "Sn", "Sn", "Sn", "Sn", "Sr", "Sr", "Sr", "Sr", "Sr", "Sr", "Sr", "Sr", "Sr", "Sr", "Sr", "Sr", "Sr"], "cell": [[5.579, 0.0, 0.0], [0.0, 5.579, 0.0], [-0.016346, -0.001196, 48.747788]], "positions": [[1.051229, 1.726547, 48.607588], [1.446825, 1.451748, 7.760987], [1.398672, 1.495651, 15.660147], [4.119024, 1.45048, 8.015331], [4.070284, 1.405771, 15.888388], [1.707971, 4.504102, 48.616876], [1.448088, 4.12852, 7.760995], [1.488275, 4.172537, 15.663323], [4.120287, 4.127252, 8.015339], [4.161724, 4.081779, 15.891543], [0.117959, -0.001482, 2.042698], [0.168204, 5.1e-05, 9.941459], [0.127298, -0.002468, 17.834426], [2.655126, 2.78625, 1.952685], [2.606436, 2.789551, 9.778949], [2.632235, 2.789173, 17.661363], [1.406263, 1.256354, 4.066575], [1.326552, 1.33902, 11.959413], [1.4131, 1.247347, 19.811799], [4.313391, 1.407317, 3.866131], [4.233353, 1.337752, 11.705069], [4.320378, 1.42438, 19.638718], [1.256171, 4.16361, 4.063123], [1.327815, 4.241248, 11.959421], [1.234858, 4.153413, 19.811455], [4.164614, 4.310448, 3.863003], [4.234616, 4.23998, 11.705077], [4.144418, 4.330883, 19.638018], [5.415669, 0.001903, 5.843385], [5.392964, -5.1e-05, 13.723031], [2.951452, 2.79368, 6.018389], [2.954732, 2.789449, 13.88554], [2.885201, 2.782379, 21.752094], [0.003552, 5e-06, -0.053078], [5.573056, 0.0, 7.888163], [5.565202, 0.001121, 15.77925], [2.783556, 2.7895, 7.888163], [2.782764, 2.790513, 15.772266], [5.570205, -0.004325, 3.950182], [5.570084, 0.0, 11.832245], [5.570284, 0.001911, 19.739755], [2.789572, 2.783836, 3.979652], [2.780584, 2.7895, 11.832245], [2.769726, 2.791798, 19.710451], [2.778917, 5.569075, 2.024423], [2.786761, 5.57865, 9.858944], [2.777713, 0.003937, 17.745613], [5.584652, 2.783834, 2.024968], [5.566879, 2.78915, 9.861463], [5.56465, 2.794246, 17.747613], [2.783608, -0.015149, 5.9361], [2.774407, 0.00035, 13.805545], [-0.000654, 2.777225, 5.933677], [5.573289, 2.78985, 13.803026], [5.552373, 2.795803, 21.684944], [1.064268, 1.704451, 23.71689], [1.058076, 1.714622, 32.098342], [1.058857, 1.717829, 40.397239], [3.849951, 1.063492, 23.837221], [3.847576, 1.073958, 32.098354], [3.852431, 1.083804, 40.415013], [3.855652, 1.083338, -0.007897], [1.696017, 4.497375, 23.717751], [1.698732, 4.504122, 32.098342], [1.697163, 4.507255, 40.398307], [4.498287, 3.858489, 23.836877], [4.488232, 3.863458, 32.098354], [4.482613, 3.87326, 40.415932], [4.489767, 3.858909, -0.001985], [5.633041, 0.001362, 25.856718], [5.562807, -0.000552, 34.179528], [5.597363, 0.001748, 42.472816], [2.710985, 2.788376, 25.865375], [2.773001, 2.788948, 34.179528], [2.735961, 2.786421, 42.470406], [1.703524, 1.065539, 27.965746], [1.698732, 1.073774, 36.260714], [1.687449, 1.088006, 44.576356], [4.484777, 1.70352, 27.914553], [4.488232, 1.714438, 36.260702], [4.484363, 1.716792, 44.502996], [1.05789, 3.854331, 27.964528], [1.058076, 3.863274, 36.260714], [1.065889, 3.876927, 44.572286], [3.854095, 4.49228, 27.913743], [3.847576, 4.503938, 36.260702], [3.847165, 4.506598, 44.499915], [5.446578, -0.002682, 21.665481], [5.544227, 2.7e-05, 30.017639], [5.562501, -0.000736, 38.341888], [5.487373, -0.009972, 46.606664], [2.793581, 2.790572, 30.020445], [2.773307, 2.788764, 38.341888], [2.853475, 2.78865, 46.592741], [5.561667, -0.004934, 23.766288], [5.562654, -0.00046, 32.098348], [5.563442, 0.005527, 40.407406], [2.780872, 2.784278, 23.801137], [2.773154, 2.78904, 32.098348], [2.771794, 2.794645, 40.406012], [2.780262, 2.788866, -0.093448], [5.567748, -0.008187, 27.935528], [5.562654, -0.000644, 36.260708], [5.557381, 0.004813, 44.540234], [2.771807, 2.781139, 27.944217], [2.773154, 2.788856, 36.260708], [2.774591, 2.794696, 44.533411], [2.762892, -0.01601, 25.860881], [2.773296, -0.000552, 34.179528], [2.763108, 0.014662, 42.471459], [5.576319, 2.772561, 25.860434], [5.562512, 2.788948, 34.179528], [5.569833, 2.802434, 42.471106], [2.783411, 0.008453, 21.685991], [2.780792, -0.012285, 30.019582], [2.773012, -0.000736, 38.341888], [2.786517, 0.008857, 46.597263], [5.556913, 2.77801, 30.019448], [5.562796, 2.788764, 38.341888], [5.545874, 2.799843, 46.59665]]}}, "run_times": ["r²SCAN relaxation of a strained layer in the DFT code, 4 runs (20 atoms): 31 to 58 s each on 16 vCPUs (AMD EPYC).", "r²SCAN bands and permittivity of a strained layer in the DFT code, 2 runs (20 atoms): 63 to 164 s each on 16 vCPUs (AMD EPYC, Intel Xeon).", "r²SCAN, HSE06, dielectric-dependent hybrid and spin–orbit levels of a strained layer in the DFT code, 2 runs (20 atoms): 97 to 251 s each on 16 vCPUs (AMD EPYC, Intel Xeon).", "r²SCAN relaxation of the superlattice (120 atoms): 155 s on 16 vCPUs (AMD EPYC)."]}